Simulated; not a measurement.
{"formula": "Ho2YbSe4", "space_group": "Pnma", "property": "relaxed structure and formation energy", "method": {"name": "r²SCAN+rVV10", "program": "our DFT code", "known_error": "On compounds with a large volume per atom in our tests, it missed measured formation enthalpies by 0.06 eV per atom and volumes by 1.7% on average. Its competing phases and elements may have used any of our builds. Put on one zero, their energies agreed within 0.13 meV per atom in nine of ten, but about one magnetic run in fifty ended in another state."}, "notes": ["The values with spin–orbit coupling rest on a further run, with no atom moved. All the others leave it out. In our tests on six compounds, our DFT code and VASP differed by 0.01 eV per atom on average in the coupling's effect on the formation energy. The coupling's change in the states at the Fermi level is from a coarse mesh of k-points, which in our tests left it up to 0.06 per eV per atom off.", "The hull is built from a list of measured and predicted phases of these elements, in the same method. Most of those were relaxed by a learned potential and then loosely by DFT, which in a few left the potential's cell as it was.", "The states at the Fermi level are averaged over about 0.1 eV.", "A label such as Ho1 counts that element's sites, in the structure's order.", "Ho is calculated as trivalent, with its 4f electrons held in the core, so their moment and levels are left out. Its PAW file is pslibrary's, regenerated with an added f projector that was set by agreement with VASP.", "Its values with spin–orbit coupling are our DFT code's without it, plus the changes that VASP finds in r²SCAN, since our DFT code can't add it with our PAW files that hold 4f electrons in the core."], "caution": "Some of these results are doubtful; see the notes after them.", "values": {"formation_energy_eV_per_atom": -2.225, "energy_above_hull_meV_per_atom": 0, "band_gap_eV": 0.0, "states_at_fermi_level_per_eV_per_atom": 0.36, "unenhanced_sommerfeld_coefficient_mJ_per_K2_per_mol_of_atoms": 0.86, "density_g_per_cm3": 7.58, "volume_Å3_per_atom": 25.63, "magnetic_order_without_the_4f_moments_of_Ho": "none", "formation_energy_with_spin_orbit_eV_per_atom": -2.212, "band_gap_with_spin_orbit_eV": 0.0, "states_at_fermi_level_with_spin_orbit_per_eV_per_atom": 0.71, "dimensions_of_bonding": 3, "is_polar": false, "nearest_neighbours_Å": {"Ho–Se": 2.8, "Yb–Se": 2.93}, "neighbours": {"Ho1 and Ho2": "6 Se at 2.80 to 2.88 Å [HoSe₆ octahedron, angles 86 to 99°]", "Yb": "7 Se at 2.93 to 3.07 Å", "Se1": "4 Ho (2 at 2.81, 1 at 2.86 and 1 at 2.88 Å)", "Se2": "3 Ho (2 at 2.84 and 1 at 2.86 Å) and 2 Yb at 3.07 Å", "Se3": "3 Ho at 2.82 Å and 2 Yb at 2.95 Å", "Se4": "2 Ho at 2.80 Å and 3 Yb (2 at 2.93 and 1 at 3.02 Å)"}, "shortest_distances_of_other_pairs_Å": {"Ho–Ho": 3.99, "Yb–Yb": 3.99}, "lowest_mixture_of_other_formulas": [{"formula": "Ho2Se3", "space_group": "Fddd", "share_of_atoms": 0.714, "formation_energy_eV_per_atom": -2.192, "structure_is_from": "the Materials Project"}, {"formula": "YbSe", "space_group": "Fm-3m", "share_of_atoms": 0.286, "formation_energy_eV_per_atom": -2.295, "structure_is_from": "the Materials Project"}], "energy_above_that_mixture_meV_per_atom": -3}, "structure": {"cell": {"a": 13.306, "b": 3.986, "c": 13.531}, "sites": [["Ho", "4c", 0.108, 0.25, 0.0797], ["Ho", "4c", 0.1477, 0.25, 0.6998], ["Yb", "4c", 0.3692, 0.25, 0.9151], ["Se", "4c", 0.0346, 0.25, 0.8792], ["Se", "4c", 0.2144, 0.25, 0.2632], ["Se", "4c", 0.2552, 0.25, 0.5199], ["Se", "4c", 0.4719, 0.25, 0.1138]], "relaxed_in": "r²SCAN+rVV10", "before_relaxation": {"source": "a calculated one from the Materials Project", "space_group": "Pnma", "cell": {"a": 13.482, "b": 4.042, "c": 13.777}, "sites": [["Ho", "4c", 0.1081, 0.25, 0.0825], ["Ho", "4c", 0.1482, 0.25, 0.7033], ["Yb", "4c", 0.3709, 0.25, 0.9184], ["Se", "4c", 0.0351, 0.25, 0.8818], ["Se", "4c", 0.2144, 0.25, 0.2642], ["Se", "4c", 0.2552, 0.25, 0.5245], ["Se", "4c", 0.4703, 0.25, 0.1161]]}}, "notes_on_the_results": {"notes": ["DFT reaches this structure both by itself and after a learned potential has taken the relaxation's first steps. No distortion of lower symmetry was looked for, except any that an order of spins or orbitals brings, so the crystal may be unstable against one.", "Through its 6 Se, Ho1 shares edges with 6 Ho and 1 Yb, and corners with 3 Ho (Ho–Se–Ho 122 to 128°) and 4 Yb. Through its 6 Se, Ho2 shares edges with 4 Ho and 4 Yb, and corners with 3 Ho (Ho–Se–Ho 122 to 128°) and 4 Yb. Through its 7 Se, Yb shares faces with 2 Yb, edges with 5 Ho and 2 Yb, and corners with 8 Ho.", "The formation energy is relative to hcp Ho (taken without spin, though weak 5d moments would lower that metal by about 20 meV per atom in r²SCAN with 4f frozen), fcc Yb and trigonal Se.", "Another structure of this formula, one built by analogy in space group P2/m, lies 10 meV per atom above the crystal.", "The relaxed crystal is itself among the listed phases, one from the Materials Project, and the Materials Project or the COD lists a sample in its space group.", "Holding 4f in the core leaves false steps in formation energy from one lanthanide to the next. The energy above the hull mostly cancels these steps. r²SCAN binds trivalent Yb too weakly, by about 0.6 eV for each Yb atom beyond its usual error, and divalent YbCl₂ by 0.4, in our tests against measurement. A frozen 4f shell overstates the lanthanides' contraction.", "No lower state came from starting with parallel spins. The relaxation ended with a net 0.15 μB in its cell of 28 atoms, which counts as only a trace, so the final run had no spin.", "Any gap is under 0.05 eV, as the valence and conduction bands touch or nearly do. They are at most 0.01 eV apart. r²SCAN puts ytterbium's filled 4f states too high, which often closes a gap. In that functional the crystal's electrons nearly fill whole bands, so the real one may well be a semiconductor.", "Spin–orbit coupling's change in the states at the Fermi level is so large that it may come from a sharp peak in the density of states, and is then unreliable."]}, "run_times": {"relaxation_and_ground_state": ["The learned potential PET-OMat, first guess at the structure, which DFT may not use (28 atoms): 14 s on 4 vCPUs (AMD EPYC).", "Our DFT code, r²SCAN+rVV10 single point, 6 runs (28 atoms): from 9 s (48 k-points, light settings) to 75 s (48 k-points, spin-polarised, light settings) on 16 vCPUs, summing to 3.5 min.", "Our DFT code, r²SCAN+rVV10 relaxation, 2 runs (28 atoms): 14 s (24 k-points, 5 steps) and 1.9 min (56 k-points, spin-polarised, 6 steps) on 16 vCPUs.", "Our DFT code, r²SCAN+rVV10 single point with band energies (28 atoms, 90 k-points, bands at 78 k-points): 64 s on 16 vCPUs (Intel Xeon)."]}}